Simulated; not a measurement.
{"formula": "ScVB3", "space_group": "Cmcm", "property": "electric field gradients and quadrupole couplings", "method": {"name": "r²SCAN", "program": "dft", "known_error": "In our tests on 74 crystals, 83 quadrupole couplings of various elements lay typically 10% from the measured ones, and within 25% four times in five, though small ones can be far off."}, "notes": ["The gradients are for atoms at rest. Vzz is the tensor's principal value of largest size. A coupling is the size of eQVzz/h, for the isotope's tabulated quadrupole moment Q (Stone, IAEA, INDC(NDS)-0833, 2021). A site's number counts its element's sites in the structure's order."], "caution": "Some of these results are doubtful; see the notes after them.", "values": {"sites": {"Sc": {"Vzz_1e21_V_per_m2": 1.03, "asymmetry": 0.74, "isotope": "45Sc", "quadrupole_coupling_size_MHz": 5.49, "highest_NQR_line_MHz": 1.11}, "V": {"Vzz_1e21_V_per_m2": -4.73, "asymmetry": 0.81, "isotope": "51V", "quadrupole_coupling_size_MHz": 5.95, "highest_NQR_line_MHz": 1.18}, "B1": {"Vzz_1e21_V_per_m2": -0.08, "asymmetry": 0.55, "Vzz_axis": "along a", "isotope": "11B", "quadrupole_coupling_size_MHz": 0.076, "highest_NQR_line_MHz": 0.04}, "B2": {"Vzz_1e21_V_per_m2": -0.41, "asymmetry": 0.44, "Vzz_axis": "along c", "isotope": "11B", "quadrupole_coupling_size_MHz": 0.402, "highest_NQR_line_MHz": 0.207}, "B3": {"Vzz_1e21_V_per_m2": -0.28, "asymmetry": 0.98, "isotope": "11B", "quadrupole_coupling_size_MHz": 0.273, "highest_NQR_line_MHz": 0.157}}}, "structure": {"cell": {"a": 3.307, "b": 18.938, "c": 3.053}, "sites": [["Sc", "4c", 0, 0.0736, 0.25], ["V", "4c", 0, 0.7933, 0.25], ["B", "4c", 0, 0.3784, 0.25], ["B", "4c", 0, 0.4766, 0.25], ["B", "4c", 0, 0.6722, 0.25]], "relaxed_in": "r²SCAN", "starting_structure": "a calculated one from the Alexandria database"}, "ground_state": {"method": "r²SCAN", "program": "dft", "energy_above_hull_meV_per_atom": 102, "magnetic_order": "none"}, "notes_on_the_results": {"notes": ["By Löwdin's projections, B1's p orbital along the axis of Vzz holds 0.96 electrons, and the two across it 0.86 each on average; B2's p orbital along the axis of Vzz holds 0.88 electrons, and the two across it 0.88 each on average; B3's p orbital along the axis of Vzz holds 0.96 electrons, and the two across it 0.89 each on average. These counts move charge from anions to cations, so they compare only between sites with like neighbours, and to about 0.03 electron. In our tests an imbalance of under 0.2 electron followed the gradient poorly.", "At Sc and V, a coarser mesh of k-points may change the gradient by up to a quarter, or by 0.04 × 10²¹ V/m² where it is small.", "Where the asymmetry is near 1, Vzz's sign and axis say little."]}, "run_times": {"this_property": ["r²SCAN single point with electric field gradients, 2 runs (10 atoms): 9 s (1,920 k-points) and 18 s (4,104 k-points) on 16 vCPUs (AMD EPYC).", "r²SCAN single point (10 atoms, 900 k-points): 22 s on 4 vCPUs (AMD EPYC).", "Together these used 8.7 vCPU-minutes."]}}